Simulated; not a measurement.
{"formula": "C13H9MnNO5", "space_group": "Imma", "property": "surface energy and band edges", "of": {"face": "(0 1 1)", "terminations": ["H, with 2 O at 0.45 Å beneath it as cut", "O, with 2 O at 0.54 Å beneath it as cut"]}, "method": {"name": "r²SCAN+rVV10 on a slab", "program": "dft"}, "notes": ["The cut breaks 2.6 Mn–O (2.13 Å) and 1.3 N–O (1.32 Å) bonds per nm², for the two new faces together.", "The slab's two sides differ, so its energy and stress are their means, and any pair of numbers is in the order of the terminations.", "The slab is bare and stoichiometric. A learned potential (PET-OMat) chose its cut.", "The remaining notes are on the crystal's structure and ground state.", "Without a U, the gap in r²SCAN+rVV10 of a compound with moments on an open d shell can be several times too narrow.", "r²SCAN+rVV10 can choose the wrong magnetic order, or give one to a crystal that really has none."], "caution": "Some of these results are doubtful; see the notes after them.", "structure": {"cell": {"a": 7.184, "b": 19.56, "c": 9.202}, "sites": [["N", "4e", 0, 0.25, 0.5176], ["H", "4e", 0, 0.25, 0.9331], ["H", "8h", 0, 0.1455, 0.5191], ["H", "8h", 0, 0.14, 0.7937], ["H", "16j", 0.2033, 0.0605, 0.455], ["Mn", "4c", 0.25, 0.25, 0.25], ["C", "4e", 0, 0.25, 0.8157], ["C", "8h", 0, 0.0678, 0.0483], ["C", "8h", 0, 0.1413, 0.0957], ["C", "8h", 0, 0.1897, 0.5889], ["C", "8h", 0, 0.1889, 0.7385], ["C", "16j", 0.1677, 0.0335, 0.0242], ["O", "4e", 0, 0.25, 0.3736], ["O", "16j", 0.156, 0.1699, 0.1118]], "relaxed_in": "r²SCAN+rVV10", "starting_structure": "a measured one from the Crystallography Open Database", "slab": {"atoms": 174, "thickness_A": 25.0, "surface_cell": {"a": 7.18, "b": 11.39, "gamma": 71.6}}}, "values": {"mean_surface_energy_J_per_m2": null, "ionisation_energy_eV": null, "electron_affinity_eV": null}, "ground_state": {"method": "r²SCAN+rVV10", "program": "dft", "energy_above_hull_meV_per_atom": 252, "magnetic_order": "antiferromagnetic"}, "notes_on_the_results": {"notes": ["As cut, the slab has an electric field inside, from a polar cut or from charge that passes between its sides, and it wasn't relaxed. Another termination of this face needn't have one. Such a field tilts a slab's levels, and makes its energy depend on its thickness. So its figures are unreliable, and none is given as a value."], "on_the_method": {"known_error": "None applies, since it gives no value."}}, "run_times": {"this_property": ["The learned potential PET-OMat, first guess at the structure, which DFT may not use (58 atoms): 18 s on 4 vCPUs (AMD EPYC).", "The learned potential PET-OMat, screening and relaxations of candidate slabs, 10 runs: from 9 s (at most 96 atoms) to 15 min (at most 200 atoms, 11 faces) on 16 vCPUs (AMD EPYC), summing to 56 min.", "r²SCAN+rVV10 single point, 23 runs (spin-polarised): from 15 s (58 atoms, 20 k-points) to 10 min (290 atoms, 6 k-points, cell with vacuum) on 16 vCPUs (AMD EPYC), summing to 76 min.", "r²SCAN+rVV10 single point, 4 runs (spin-polarised, cell with vacuum): from 8.1 min (290 atoms, 18 k-points) to 29 min (174 atoms, 64 k-points) on 32 vCPUs, summing to 66 min.", "r²SCAN+rVV10 relaxation in a fixed cell, 6 runs (spin-polarised, cell with vacuum): from 2.5 min (116 atoms, 4 k-points, 10 steps) to 20 min (174 atoms, 4 k-points, 23 steps) on 16 vCPUs (AMD EPYC), summing to 71 min.", "r²SCAN+rVV10 relaxation in a fixed cell (290 atoms, 8 k-points, spin-polarised, cell with vacuum, 21 steps): 17 min on 32 vCPUs (AMD EPYC).", "r²SCAN+rVV10 single point with band energies, 3 runs (spin-polarised): from 15 s (58 atoms, 16 k-points, bands at 1 k-point) to 19 min (290 atoms, 6 k-points, bands at 14 k-points, cell with vacuum) on 16 vCPUs (AMD EPYC), summing to 23 min.", "r²SCAN+rVV10 single point with band energies (290 atoms, 18 k-points, bands at 9 k-points, spin-polarised, cell with vacuum): 11 min on 32 vCPUs (AMD EPYC).", "HSE06 single point with band energies (58 atoms, 16 k-points, bands at 2 k-points, spin-polarised): 54 s on 32 vCPUs (AMD EPYC).", "HSE06 single point (116 atoms, 4 k-points, spin-polarised, cell with vacuum): 4.1 min on 16 vCPUs (AMD EPYC).", "HSE06 single point (174 atoms, 6 k-points, spin-polarised, cell with vacuum): 23 min on 32 vCPUs (Intel Xeon).", "Together these used 124 vCPU-hours.", "These runs were for 7 cuts of its faces together."]}}